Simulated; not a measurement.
{"formula": "Cs2RbGe2Br7", "space_group": "C2/m", "property": "point defect", "of": {"defect": "Tm on Ge's site"}, "method": {"name": "HSE06 supercell at one k-point, with the atoms held where r²SCAN+rVV10 left them after a search in PBEsol, and corrected for its size, with the 4f electrons of Tm held in the core, as many as Tm³⁺ has", "program": "VASP 6.6.1, with our DFT code for the band gap and the permittivities, and pydefect 0.10.1 for the correction", "known_error": "This sort of defect wasn't checked systematically, but donors' levels deeper than 0.1 eV were 0.3 eV from measured ones on average, and anion vacancies' 0.5 eV; any level at which the 4f shell of Tm gains or loses an electron is missing, and so is any charge that needs one."}, "notes": ["Charges from +1 to −1 were calculated, in a supercell of 48 atoms whose images lie 11.0 Å apart. There, at one mean-value k-point, away from Γ, VASP relaxed eleven defect structures with PBEsol, and then, with r²SCAN+rVV10, the best at each charge that the defect held. A relaxation stops, often at its first step in the second functional, once it is predicted to gain under 4 meV more in the first or 8 meV in the second, and that gain is counted. One that runs out of steps may have up to 50 meV left. The size correction (after Kumagai and Oba) uses a static permittivity of 19 to 29 by axis.", "Only the nearest neighbours are listed, so longer bonds may be left out.", "A shallow level's depth isn't the hybrid's own, since the model takes its mass and permittivity from the study in r²SCAN.", "The remaining notes are on the crystal's structure and ground state.", "The gap of a halide in r²SCAN+rVV10 is typically 25 to 35% too narrow, by our tests."], "values": {"host_band_gap_eV": 1.77, "stable_charges": [1, 0], "transition_levels": [{"charges": "+1/0", "above_valence_band_eV": 1.77, "below_conduction_band_eV": 0.0, "kind": "shallow donor"}]}, "structure": {"cell": {"a": 7.816, "b": 7.761, "c": 14.751, "beta": 104.49}, "sites": [["Cs", "4i", 0.179, 0, 0.3608], ["Rb", "2a", 0, 0, 0], ["Ge", "4i", 0.388, 0, 0.8049], ["Br", "2b", 0, 0.5, 0], ["Br", "4i", 0.3012, 0, 0.611], ["Br", "8j", 0.1673, 0.2425, 0.8144]], "relaxed_in": "r²SCAN+rVV10", "starting_structure": "a calculated one from the Alexandria database"}, "ground_state": {"method": "r²SCAN+rVV10", "program": "our DFT code", "energy_above_hull_meV_per_atom": 22, "magnetic_order": "none"}, "notes_on_the_results": {"notes": ["VASP then ran HSE06 on two of the defect's structures and on the perfect cell, with the atoms held. Those are the states that were stable in r²SCAN or might become so, and the hybrid hasn't tested any other charge. The valence-band top is the perfect cell's highest level, moved by r²SCAN's step from its k-point to the true top, and the gap of 1.8 eV is HSE06's by our DFT code.", "As the Fermi level rises through the gap, the defect's charge goes from +1 to 0. (+1/0) is shallow: no deeper state of its electron was found, and a hydrogen-like model with a calculated band mass of 0.25 free-electron masses binds it by under 0.01 eV. No negative state was found to be stable in the gap.", "Counting from the valence-band top, the study from r²SCAN+rVV10's energies, in the same gap, has (+1/0) at 1.75 eV.", "At a charge of +1, it has 6 Br at 2.69 to 2.75 Å, where Ge had 6 Br at 2.58 to 2.94 Å.", "The 4f electrons of Tm are held in the core, so any band edge, level or trapping that they would bring is left out. At a charge of −1 the extra electrons spread widely from each of the search's usual starting structures that settled in PBEsol, whose conduction band lies too low. So four distorted starting structures were relaxed again at a k-point where that band lies 0.74 eV higher. The lowest structure that kept those electrons localised was relaxed in r²SCAN+rVV10 at the usual k-point, and kept them there too."]}, "run_times": {"this_property": ["Our DFT code, r²SCAN single point, 2 runs (12 atoms): 13 s (24 k-points) and 27 s (96 k-points) on 4 vCPUs (Intel Xeon).", "Our DFT code, r²SCAN single point with band energies (12 atoms, 24 k-points, bands at 78 k-points): 15 s on 16 vCPUs (Intel Xeon).", "Our DFT code, r²SCAN single point with band energies, 3 runs (12 atoms): from 19 s (48 k-points, bands at 4 k-points) to 24 s (24 k-points, bands at 30 k-points) on 4 vCPUs (Intel Xeon), summing to 66 s.", "Our DFT code, HSE06 single point (12 atoms, 48 k-points): 2.2 min on 32 vCPUs (Intel Xeon).", "Our DFT code, r²SCAN DFPT Γ-point phonons, permittivity and Born charges with their ground state (12 atoms, 72 k-points, 432-point k-mesh for the density and further k-points of its own for the field's response): 6.2 min on 16 vCPUs (Intel Xeon).", "Our DFT code, r²SCAN DFPT Γ-point phonons with their ground state (12 atoms, 243 k-points): 2.9 min on 16 vCPUs (Intel Xeon).", "pydefect, finite-size charge corrections, 17 runs: 2 to 4 s each on 4 vCPUs (AMD EPYC), summing to 44 s.", "Its runs, timed or not, include those on the perfect crystal, and the semilocal search for the defect's structures."]}}